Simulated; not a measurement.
{"series": "Responses to fields and strains: Hf0.5Zr0.5O2 with 4 X on cation sites and 2 anion vacancies, in a cell of 32 formula units, as a (001) film at +2% strain", "what_changes": "the element X", "about": "These values are gathered from the members' own records, and the series may have further members that aren't given here. A pair of members is compared in the methods that have both. The methods disagree on it if two put it in opposite orders, each by more than any stated margin, and it's otherwise too close to tell if one is within that margin. Signs are counted likewise. A percentage is null where the mean size is within the margin. Agreement between methods doesn't show that they're right.", "quantities": [{"quantity": "the polar phase's static permittivity normal to the film", "methods_and_checks": ["DFT, for one domain at 0 K, from structures that the learned potential PET-MAD proposed. Each functional has its own relaxations. Against measurements, the static permittivity of stress-free cells in r²SCAN+rVV10 had errors of −31 to +145% (8 values) in HfO2 and its alloys and −11 to +27% (6 values) in ZrO2 and its alloys."], "members": [{"member": "Al", "note": "No value in r²SCAN+rVV10. It relaxed to a structure nearer to the tetragonal phase."}, {"member": "Y", "r²SCAN+rVV10": 28.2, "PBEsol": 29.4, "LDA": 28.2}, {"member": "La", "note": "In every method the polar cell lies 31 to 35% of the way from the pure phase to the tetragonal phase, so its piezoelectric constants can be far from an undistorted one's.", "r²SCAN+rVV10": 31.9, "r²SCAN": 34.5, "PBEsol": 35.4, "LDA": 32.3}, {"member": "Gd", "r²SCAN+rVV10": 28.3, "PBEsol": 29.6, "LDA": 28.2}, {"member": "Ga", "note": "In every method the polar cell lies 25 to 28% of the way from the pure phase to the tetragonal phase, so its piezoelectric constants can be far from an undistorted one's.", "r²SCAN+rVV10": 28.6, "LDA": 28.1}, {"member": "Sc", "note": "In r²SCAN the polar cell lies 26% of the way from the pure phase to the tetragonal phase, so its piezoelectric constants can be far from an undistorted one's.", "r²SCAN+rVV10": 33.0, "r²SCAN": 33.3, "PBEsol": 33.3, "LDA": 34.4}], "agreement": {"margin": 0.3, "all methods": {"on_each_member's_sign": {"agree": 5, "disagree": 0}, "on_each_pair's_order": {"agree": 6, "disagree": 1, "too_close_to_tell": 3}}, "LDA against r²SCAN+rVV10": {"on_each_member's_sign": {"agree": 5, "disagree": 0}, "on_each_pair's_order": {"agree": 7, "disagree": 0, "too_close_to_tell": 3}, "mean_difference": 0.24, "mean_absolute_difference_as_percent_of_the_mean_size": 1.6, "mean_absolute_difference_in_changes_between_members_as_percent_of_their_mean_size": 32.6}, "PBEsol against r²SCAN+rVV10": {"on_each_member's_sign": {"agree": 4, "disagree": 0}, "on_each_pair's_order": {"agree": 4, "disagree": 1, "too_close_to_tell": 1}, "mean_difference": 1.57, "mean_absolute_difference_as_percent_of_the_mean_size": 5.2, "mean_absolute_difference_in_changes_between_members_as_percent_of_their_mean_size": 53.9}, "r²SCAN against r²SCAN+rVV10": {"on_each_member's_sign": {"agree": 2, "disagree": 0}, "on_each_pair's_order": {"agree": 0, "disagree": 1}, "mean_difference": 1.45, "mean_absolute_difference_as_percent_of_the_mean_size": 4.5, "mean_absolute_difference_in_changes_between_members_as_percent_of_their_mean_size": 209.1}}}, {"quantity": "the polar phase's e33, in C/m²", "methods_and_checks": ["DFT, for one domain at 0 K, from structures that the learned potential PET-MAD proposed. Each functional has its own relaxations. Signs are for an axis along the polarisation, as counted from the fluorite structure. This quantity wasn't checked against measurements in HfO2 or ZrO2."], "members": [{"member": "Al", "note": "No value in r²SCAN+rVV10. It relaxed to a structure nearer to the tetragonal phase."}, {"member": "Y", "PBEsol": -1.55, "LDA": -1.44}, {"member": "La", "note": "In every method the polar cell lies 31 to 35% of the way from the pure phase to the tetragonal phase, so its piezoelectric constants can be far from an undistorted one's.", "r²SCAN": -1.32, "PBEsol": -1.25, "LDA": -1.23}, {"member": "Gd", "PBEsol": -1.67, "LDA": -1.52}, {"member": "Ga", "note": "In every method the polar cell lies 25 to 28% of the way from the pure phase to the tetragonal phase, so its piezoelectric constants can be far from an undistorted one's.", "LDA": -1.73}, {"member": "Sc", "note": "In r²SCAN the polar cell lies 26% of the way from the pure phase to the tetragonal phase, so its piezoelectric constants can be far from an undistorted one's.", "r²SCAN": -1.5, "PBEsol": -1.52, "LDA": -1.4}]}, {"quantity": "the polar phase's d33 with its plane clamped, in pm/V", "methods_and_checks": ["DFT, for one domain at 0 K, from structures that the learned potential PET-MAD proposed. Each functional has its own relaxations. Signs are for an axis along the polarisation, as counted from the fluorite structure. This quantity wasn't checked against measurements in HfO2 or ZrO2."], "members": [{"member": "Al", "note": "No value in r²SCAN+rVV10. It relaxed to a structure nearer to the tetragonal phase."}, {"member": "Y", "PBEsol": -4.72, "LDA": -4.01}, {"member": "La", "note": "In every method the polar cell lies 31 to 35% of the way from the pure phase to the tetragonal phase, so its piezoelectric constants can be far from an undistorted one's.", "r²SCAN": -4.93, "PBEsol": -4.93, "LDA": -3.94}, {"member": "Gd", "PBEsol": -5.27, "LDA": -4.29}, {"member": "Ga", "note": "In every method the polar cell lies 25 to 28% of the way from the pure phase to the tetragonal phase, so its piezoelectric constants can be far from an undistorted one's.", "LDA": -5.08}, {"member": "Sc", "note": "In r²SCAN the polar cell lies 26% of the way from the pure phase to the tetragonal phase, so its piezoelectric constants can be far from an undistorted one's. The polar phase's softest strain has a modulus of 39 GPa in r²SCAN+rVV10, 30 GPa in r²SCAN, 36 GPa in PBEsol and 48 GPa in LDA, so the constants d that involve it are uncertain.", "r²SCAN": -4.81, "PBEsol": -4.78, "LDA": -3.84}]}, {"quantity": "the tetragonal phase's static permittivity normal to the film, with its fourfold axis in the film's plane", "methods_and_checks": ["DFT, for one domain at 0 K, from structures that the learned potential PET-MAD proposed. Each functional has its own relaxations. Against measurements, the static permittivity of stress-free cells in r²SCAN+rVV10 had errors of −31 to +145% (8 values) in HfO2 and its alloys and −11 to +27% (6 values) in ZrO2 and its alloys."], "members": [{"member": "Al", "note": "In every method the tetragonal cell has distorted with the cell's own period, and only 48% of the Hf and Zr that could have eight bonds keep them. That can halve its permittivity.", "r²SCAN+rVV10": 28.0, "PBEsol": 29.3}, {"member": "Y", "note": "In every method the tetragonal cell has distorted with the cell's own period, and only 24 to 33% of the Hf and Zr that could have eight bonds keep them. That can halve its permittivity.", "r²SCAN+rVV10": 32.4, "r²SCAN": 33.9, "PBEsol": 34.0, "LDA": 31.6}, {"member": "La", "note": "In every method the tetragonal cell has distorted with the cell's own period, and only 14 to 33% of the Hf and Zr that could have eight bonds keep them. That can halve its permittivity.", "r²SCAN+rVV10": 36.7, "r²SCAN": 42.5, "PBEsol": 43.3, "LDA": 33.6}, {"member": "Gd", "note": "In every method the tetragonal cell has distorted with the cell's own period, and only 19 to 33% of the Hf and Zr that could have eight bonds keep them. That can halve its permittivity.", "r²SCAN+rVV10": 30.5, "r²SCAN": 32.8, "PBEsol": 32.4, "LDA": 29.5}, {"member": "Ga", "note": "In every method the tetragonal cell has distorted with the cell's own period, and only 33 to 43% of the Hf and Zr that could have eight bonds keep them. That can halve its permittivity.", "r²SCAN+rVV10": 28.7, "r²SCAN": 28.5, "PBEsol": 29.5, "LDA": 28.5}], "agreement": {"margin": 0.3, "all methods": {"on_each_member's_sign": {"agree": 5, "disagree": 0}, "on_each_pair's_order": {"agree": 9, "disagree": 0, "too_close_to_tell": 1}}, "PBEsol against r²SCAN+rVV10": {"on_each_member's_sign": {"agree": 5, "disagree": 0}, "on_each_pair's_order": {"agree": 9, "disagree": 0, "too_close_to_tell": 1}, "mean_difference": 2.44, "mean_absolute_difference_as_percent_of_the_mean_size": 7.8, "mean_absolute_difference_in_changes_between_members_as_percent_of_their_mean_size": 57.8}, "r²SCAN against r²SCAN+rVV10": {"on_each_member's_sign": {"agree": 4, "disagree": 0}, "on_each_pair's_order": {"agree": 6, "disagree": 0}, "mean_difference": 2.35, "mean_absolute_difference_as_percent_of_the_mean_size": 7.6, "mean_absolute_difference_in_changes_between_members_as_percent_of_their_mean_size": 72.6}, "LDA against r²SCAN+rVV10": {"on_each_member's_sign": {"agree": 4, "disagree": 0}, "on_each_pair's_order": {"agree": 6, "disagree": 0}, "mean_difference": -1.27, "mean_absolute_difference_as_percent_of_the_mean_size": 4.0, "mean_absolute_difference_in_changes_between_members_as_percent_of_their_mean_size": 34.4}}}, {"quantity": "the monoclinic phase's static permittivity normal to the film, with its long axis (when stress-free) in the film's plane and its twofold axis in the film's plane", "methods_and_checks": ["DFT, for one domain at 0 K, from structures that the learned potential PET-MAD proposed. Each functional has its own relaxations. Against measurements, the static permittivity of stress-free cells in r²SCAN+rVV10 had errors of −31 to +145% (8 values) in HfO2 and its alloys and −11 to +27% (6 values) in ZrO2 and its alloys."], "members": [{"member": "Al", "r²SCAN+rVV10": 19.2, "PBEsol": 20.7}, {"member": "Y", "r²SCAN+rVV10": 20.2, "r²SCAN": 20.6, "PBEsol": 21.2, "LDA": 20.1}, {"member": "La", "r²SCAN+rVV10": 22.1, "r²SCAN": 22.7, "PBEsol": 23.0, "LDA": 21.6}, {"member": "Gd", "r²SCAN+rVV10": 20.5, "r²SCAN": 21.1, "PBEsol": 21.6, "LDA": 20.4}, {"member": "Ga", "r²SCAN+rVV10": 19.9, "r²SCAN": 20.3, "PBEsol": 20.9, "LDA": 19.9}, {"member": "Sc", "r²SCAN+rVV10": 19.4, "r²SCAN": 19.9, "PBEsol": 20.5, "LDA": 19.4}], "agreement": {"margin": 0.2, "all methods": {"on_each_member's_sign": {"agree": 6, "disagree": 0}, "on_each_pair's_order": {"agree": 12, "disagree": 0, "too_close_to_tell": 3}}, "PBEsol against r²SCAN+rVV10": {"on_each_member's_sign": {"agree": 6, "disagree": 0}, "on_each_pair's_order": {"agree": 13, "disagree": 0, "too_close_to_tell": 2}, "mean_difference": 1.1, "mean_absolute_difference_as_percent_of_the_mean_size": 5.4, "mean_absolute_difference_in_changes_between_members_as_percent_of_their_mean_size": 18.8}, "r²SCAN against r²SCAN+rVV10": {"on_each_member's_sign": {"agree": 5, "disagree": 0}, "on_each_pair's_order": {"agree": 10, "disagree": 0}, "mean_difference": 0.5, "mean_absolute_difference_as_percent_of_the_mean_size": 2.4, "mean_absolute_difference_in_changes_between_members_as_percent_of_their_mean_size": 10.0}, "LDA against r²SCAN+rVV10": {"on_each_member's_sign": {"agree": 5, "disagree": 0}, "on_each_pair's_order": {"agree": 9, "disagree": 0, "too_close_to_tell": 1}, "mean_difference": -0.14, "mean_absolute_difference_as_percent_of_the_mean_size": 0.7, "mean_absolute_difference_in_changes_between_members_as_percent_of_their_mean_size": 18.3}}}]}